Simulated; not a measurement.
{"formula": "VNiRuIr", "space_group": "Pmmm", "property": "optical response and colour of a metal", "method": {"name": "r²SCAN", "program": "dft", "known_error": "In our tests on 21 metals, its reflectance near 633 nm missed the measured one by 4 percentage points in the median, but by 19 to 28 in copper, TiN and AuAl₂, and in an earlier test by 38 in VN."}, "notes": ["The spectrum is that of independent particles, without local fields or spin–orbit coupling. The free electrons' damping isn't calculated, but taken as 0.1 eV. The transitions between bands are smeared by 0.1 eV, and their lifetimes, which would smooth peaks and dips, are left out.", "A reflectance is a flat surface's at normal incidence, and the colour is that of its mirror reflection in daylight. They and ε are means over polarisations. The film is free-standing and has that mean ε, and the sunlight is AM1.5G. The sphere is far smaller than the wavelength, and a value for a range is a mean over photon energy. The dip is the lowest clear local minimum from 390 to 750 nm, and its place is only rough.", "The lowest plasmon is taken as the first energy at which ε₁ rises through zero with an ε₂ under 2, or under 5 if that zero is sharp."], "structure": {"cell": {"a": 3.544, "b": 3.754, "c": 3.826}, "sites": [["V", "1a", 0, 0, 0], ["Ni", "1g", 0, 0.5, 0.5], ["Ru", "1f", 0.5, 0.5, 0], ["Ir", "1d", 0.5, 0, 0.5]], "relaxed_in": "r²SCAN", "starting_structure": "a calculated one from the Alexandria database"}, "values": {"unscreened_plasma_energy_of_free_electrons_eV": 5.38, "least_unscreened_plasma_energy_over_polarisations_eV": 4.74, "polarisation_of_plasmon_and_onset": "along c", "lowest_plasmon_eV": null, "interband_onset_eV": null, "reflectance_percent": {"450 nm": 68, "550 nm": 72, "633 nm": 72, "650 nm": 72}, "permittivity_at_633_nm": {"ε1": -11, "ε2": 57}, "dip_in_reflectance": {"wavelength_nm": 450, "reflectance_percent": 68}, "interband_ε2": {"0.5 eV": 40, "0.75 eV": 62, "1 eV": 75, "1.25 eV": 69, "1.5 eV": 68, "2 eV": 55, "3 eV": 30, "5 eV": 7.0}, "plasmonic_quality_−ε1/ε2_at_633_nm": 0.19, "colour_CIELAB": {"L*": 88, "a*": -1, "b*": 2, "C*": 3}, "sunlight_absorbed_by_an_opaque_piece_percent": 29, "daylight_through_a_10_nm_film_percent": 7, "width_of_hyperbolic_range_eV": 0.0, "absorption_of_a_small_sphere_in_water_um2_per_um3": {"400 to 700 nm": 6.4, "700 to 1350 nm": 2.0}, "mean_interband_ε2_from_800_to_2500_nm": 65}, "ground_state": {"method": "r²SCAN", "program": "dft", "energy_above_hull_meV_per_atom": 0, "magnetic_order": "none"}, "notes_on_the_results": {"notes": ["The free electrons' plasma energy is 5.38 eV (4.7 along a, 5.4 along b and 5.9 along c). The plasmon is given for light polarised along c, where the crystal conducts best. That polarisation's ε₁ first rises through zero at 0.70 eV, but with an ε₂ of 65 that is too damped to count as a plasmon. That polarisation has no plasmon up to 24 eV.", "Up to 8 eV, the mean ε₂ of the transitions between bands has a local peak of 77 at 1.0 eV. For light polarised along c, the ε₂ of the transitions between bands is already over 1 at 0.3 eV, the lowest energy that is looked at, so no onset is given.", "At 633 nm, depending on the polarisation, it reflects 74% along a, 72% along b and 69% along c, a contrast of 5 points.", "The absorption of a small sphere of it in water has no strong, clear peak between 0.5 and 5 eV, but rises to 54 μm² per μm³ by 5 eV. The sphere's plasmon needs ε₁ near −3.5 and a small ε₂.", "From 1.43 eV to 1.75 eV, ε₁ is negative for one polarisation and positive for another, and that is the widest of several such stretches. But to count as hyperbolic it has to be larger in size than ε₂ in both, and no such range is 0.05 eV wide. Within that stretch it comes nearest at 1.63 eV, where ε is −7.5 + 68i along a, 6.7 + 70i along b and 7.5 + 63i along c."]}, "run_times": {"this_property": ["r²SCAN single point with independent-particle optics (4 atoms, 1,152 k-points, 576-point k-mesh for the optics, 72 bands, k·p interpolation between the k-points): 56 s on 4 vCPUs (AMD EPYC)."]}}